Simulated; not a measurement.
{"title": "Selective deposition: binding and first reactions of Si₃H₈ [trisilane] on amorphous HfO₂ with 6.7 OH per nm²", "notation": "A star marks what is bound to the surface. SiH₃ is silyl.", "series": [{"series": "Selective deposition: Si₃H₈ [trisilane] on each surface", "what_changes": "the surface"}, {"series": "Selective deposition: each precursor on amorphous HfO₂ with 6.7 OH per nm²", "what_changes": "the precursor"}], "method": {"slab": "The slab was cut from a glass that the learned potential PET-MAD-S 1.6 quenched from the melt, and that r²SCAN+rVV10 relaxed to zero stress. Its lower part is held, and carries three split water molecules. That potential placed the water, and annealed the slab, and r²SCAN+rVV10 then chose among several forms. For this record DFT relaxed all but the 49 held atoms of the slab's 105 (Hf₂₈H₁₄O₆₃), in a periodic cell of 11.05 by 10.82 Å at 92° (1.19 nm²) that is 35 Å high.", "dft": "Plane-wave PAW DFT, with a cutoff of 540 eV (around which the plane waves fade out), the Γ point alone, Gaussian smearing of 0.01 eV and a dipole correction. Each gas is one molecule in a box, at the same cutoff. Structures were converged on r²SCAN+rVV10's own forces, to 0.03 eV/Å unless a doubt says otherwise, by our optimiser, in which a learned potential only chooses the next point. Each energy is then a single point with a search for lower electronic states, magnetic ones included. The values in HSE06-D3(BJ), optB88-vdW, rev-vdW-DF2 and ωB97M-V are such single points on r²SCAN+rVV10's structures, and not those methods' own minima or saddles.", "search_for_poses": "Poses of the whole molecule were proposed by the learned potential PET-MAD-S 1.6.0 and another learned potential, from 240 starts and by brief heating. DFT relaxed 6 of the lowest. The bound state is the lowest that stayed whole, of those and of the reactions' own starts, and a lower one may exist.", "search_for_reactions": "The sorts of reaction were chosen by rule, from the molecule's groups and the face's sites. Each was searched with the potential PET-MAD (PET-MAD-S 1.6, learned from r²SCAN without spin), with D3(BJ) added, from many docked starts at a few sites of each kind and from the lowest poses, by climbing from half-made bonds and by driving them. A second search with a learned potential proposed further paths. DFT followed the likeliest paths of the likeliest sorts, going by their tops and by how firmly their products are held. A product is its own path's, and a lower one may lie at another site. A saddle has a negative curvature in DFT, and was followed down on both sides. No barrier was searched for between the gas, the bound state and a path's own start, unless its outcome or doubts say so. A lower path, or another reaction altogether, may exist.", "warnings": "The optimiser's points go through the program's interface for dynamics, which can warn of a trajectory's energy whenever the search jumps to an unrelated structure. A real change of electronic state at a given structure shows against its single point, and is then listed as a doubt.", "states": "All of these are r²SCAN+rVV10's, unless a key names another method. An atom's number is its place in the cell, and a bonded neighbour is any atom within about 1.3 times the sum of the covalent radii, which at a saddle can be a mere contact. Energies count from the surface before the step, with any arriving gas far away. An imaginary wavenumber is from DFT's curvature along a direction that the optimiser's model gave, so its size is a lower limit. Bader's charges are left out where their basins were doubtful, and on a slab with covalent bonds between like atoms, where their signs can mislead. Löwdin's are on another scale, and are too positive by the electrons that their orbitals miss, as their mean shows. A slab's gap and edges are those of the whole thin slab at its k-points, surface states and underside included, so they aren't the material's own. Where a molecule has no bound empty level, its LUMO is a state of its box. The dipole is the whole cell's, and is positive where its positive end is on top. Lists of vibrations hold the other atoms still, and so can give a smaller imaginary one. Positions are those of the molecule and the atoms that hold it, with the vacuum along +z."}, "known_errors": ["This method's transition states missed our check against measurements: r²SCAN+rVV10 put 18 of 19, mostly of small molecules on silicon and metals, lower against the gas than experiments do, and was off by 0.38 eV on average (76% of their mean size, or 3.7 decades in a rate at 250 °C), and rev-vdW-DF2 by 0.30 eV (59%). A second check judged r²SCAN+rVV10's mean errors by pass marks that we fixed beforehand. Its measurements are mostly of small molecules, and its desorptions mostly of weakly bound ones, near 200 K. The 55 free-energy barriers to desorption from metals were 22% off, mostly too high, which passes, but is no better than guessing one value for all (rev-vdW-DF2 was 30% off, mostly too low, and misses). Without Au and Ag r²SCAN+rVV10's error is 32%, which would miss. The 31 on bare oxides and graphite were 18% off, which passes (rev-vdW-DF2 was 29% off, and misses). The 20 prefactors of desorption were 1.5 decades off, mostly too high, which only just passes, but is no better than guessing one value for all. The 16 free-energy barriers to a first reaction on metals were 26% off, mostly too low, which misses (rev-vdW-DF2 was 26% off, mostly too low, and misses). The 14 free-energy barriers to a layer's decomposition on metals were 51% off, mostly too high, which misses, and is no better than guessing one value for all (rev-vdW-DF2 was 50% off, and misses). The worst was four times too high, in a perfect layer that left its fragments no free site, and 3 more layers gave no value. The 10 chances that a precursor reacts at a collision were 4.2 decades off, too high in 8, which misses, and is no better than guessing one value for all (rev-vdW-DF2 was 4.0 decades off, too high in 8, and misses). About half of those references are our estimates from the dose that saturates a face, whereas the calculation is for its best site. The 12 chances that H₂ or CH₄ reacts at a collision with a metal were 1.6 decades off, too high in 12, which passes (rev-vdW-DF2 was 1.0 decades off, too high in 10, and passes). The 43 full layers' densities were 27% off, which misses. On metals the outcome was right for 42 of 43 molecules that react on heating, and 18 of 27 that leave whole, which misses. Another 5 of its slowest cases hadn't ended. No rate was checked for a precursor of Mo, Ru or Hf, on a native oxide, or for any precursor on a layer.", "In r²SCAN+rVV10, 39 bound states moved by 0.02 eV on average (1% of the binding), and by 0.2 eV at most. The tops of 34 fastest reactions moved by 0.11 eV (11% of the barrier): four were lower by 0.1 to 0.5 eV, and three were higher, the worst by 0.8 and 1.2 eV. Once a slower reaction's top fell by 0.5 eV, which made it the fastest. Both searches share their potentials and their rules for sites, so they can miss the same path.", "Outside the rates, energies are electronic ones, extrapolated to no smearing, with no zero-point, thermal or entropy terms and no spin–orbit coupling. They hold for this slab and coverage, and the slab's size wasn't varied for this case.", "The face is one ideal slab, without steps, defects or impurities other than any that its description names, and it carries one such molecule in each cell.", "These are calculated steps on ideal slabs, and no forecast of whether or where a film grows, even where the methods agree. A rule that we built on such steps called 22 of 50 published cases of selective deposition rightly (44%), where always saying “no selectivity” gets 25."], "doubts": ["This is one patch of 1.2 nm² of one glass, whose sites differ from each other and from other patches'."], "binding": {"value": {"quantity": "adsorption energy, which is negative where it binds. With its sign turned it's the barrier to desorption, if none lies in the way of adsorption", "eV": {"r²SCAN+rVV10": -0.77, "HSE06-D3(BJ)": -1.04, "optB88-vdW": -0.88, "rev-vdW-DF2": -0.65, "ωB97M-V": -0.88}, "agreement": "The slab's 5 methods with dispersion agree on the sign, and span 0.39 eV, or 51% of r²SCAN+rVV10's value."}, "relaxed_poses_above_the_lowest_in_r²SCAN+rVV10_eV": "0.00, 0.02, 0.02, 0.02, 0.06, 0.16. These are the relaxations' own energies, before any search for a lower magnetic state.", "held_by": "no bond or hydrogen bond, going by distances", "shortest_distances_Å": {"its H to the face's Hf": 2.64}, "states": {"the surface alone": {"bonded_neighbours_Å": {"Hf71": "O100 2.00, O56 2.04, O80 2.06, O70 2.12, O67 2.20, O61 2.25", "Hf73": "O59 1.95, O63 2.05, O76 2.08, O77 2.09, O66 2.20, O67 2.23"}, "loewdin_charges_e": {"Hf71": 1.58, "Hf73": 1.55, "mean of all atoms": 0.03}, "gap_eV": {"r²SCAN+rVV10": 4.29, "HSE06-D3(BJ)": 5.31}, "band_edges_from_the_vacuum_eV": {"r²SCAN+rVV10": {"highest_filled": -5.69, "lowest_empty": -1.4}, "HSE06-D3(BJ)": {"highest_filled": -6.39, "lowest_empty": -1.07}}, "dipole_e_Å": 0.45}, "the free molecule": {"bonded_neighbours_Å": {"Si106": "H107 1.49, H108 1.49, Si109 2.34, Si113 2.34", "H107": "Si106 1.49", "H114": "Si113 1.48"}, "loewdin_charges_e": {"Si106": 0.24, "H107": -0.06, "H114": -0.06, "mean of all atoms": 0.05}, "homo_lumo_gap_eV": {"r²SCAN+rVV10": 6.35, "HSE06-D3(BJ)": 6.89}}, "the bound molecule": {"bonded_neighbours_Å": {"Hf71": "O100 2.01, O56 2.04, O80 2.06, O70 2.12, O67 2.20, O61 2.26", "Hf73": "O59 1.96, O63 2.06, O76 2.08, O77 2.10, O66 2.20, O67 2.24", "Si106": "H107 1.49, H108 1.49, Si113 2.34, Si109 2.35", "H107": "Si106 1.49", "H114": "Si113 1.49"}, "loewdin_charges_e": {"Hf71": 1.56, "Hf73": 1.52, "Si106": 0.23, "H107": -0.07, "H114": -0.1, "mean of all atoms": 0.03}, "gap_eV": {"r²SCAN+rVV10": 4.26, "HSE06-D3(BJ)": 5.29}, "dipole_e_Å": 0.47}}, "vibrations": {"method": "r²SCAN+rVV10, harmonic, with imaginary wavenumbers written as negative", "moving_atoms": "H8Si3", "zero_point_energy_less_the_reactants_eV": 0.03, "wavenumbers_per_cm": [2251, 2250, 2220, 2215, 2209, 2188, 2187, 2155, 952, 938, 935, 928, 913, 865, 845, 698, 661, 575, 565, 475, 455, 416, 388, 326, 198, 161, 121, 102, 89, 70, 62, 48, 38]}, "positions_Å": "O56 6.44 17.70 13.47; O59 6.69 10.46 13.50; O61 7.98 15.50 14.81; O63 8.56 12.54 14.26; O66 6.26 12.68 15.10; O67 7.94 8.76 14.84; O70 5.56 16.14 15.83; Hf71 7.11 17.51 15.38; Hf73 7.61 10.95 15.16; O76 9.63 10.52 15.40; O77 6.20 10.66 16.68; O80 9.15 17.65 15.61; O100 6.32 18.49 16.95; Si106 8.48 15.31 18.55; H107 7.55 15.93 17.58; H108 7.68 15.06 19.79; Si109 10.28 16.73 19.08; H110 10.50 17.77 18.05; H111 10.04 17.37 20.39; H112 11.52 15.91 19.21; Si113 9.23 13.23 17.79; H114 8.09 12.38 17.33; H115 9.91 12.51 18.90; H116 10.19 13.38 16.67"}, "reactions": [{"sort": "exchange of its H with the face's O–H", "equation": "O–H* + Si₃H₈ → O–SiH(SiH₃)₂* + H₂", "reacting_bonds": {"where_the_path's_search_began": "at an OH bonded to one Hf, with that group's own hydrogen", "bonds_to_form": ["H104–H107", "Si106–O103"], "bonds_to_break": ["O103–H104", "Si106–H107"]}, "outcome": "One saddle was found on the path. At the path's start the molecule had already made a five-fold adduct with the face. Driven back in DFT, that crossed a saddle at about +0.04 eV in r²SCAN+rVV10, which isn't clearly above the rest of the path.", "values": [{"quantity": "barrier, from the bound molecule to the highest saddle", "eV": {"r²SCAN+rVV10": 1.02, "HSE06-D3(BJ)": 1.12, "optB88-vdW": 1.08, "rev-vdW-DF2": 1.01, "ωB97M-V": 1.13}, "agreement": "The slab's 5 methods with dispersion span 0.12 eV, or 12% of r²SCAN+rVV10's value."}, {"quantity": "energy of the highest saddle, from the reactants apart", "eV": {"r²SCAN+rVV10": 0.25, "HSE06-D3(BJ)": 0.08, "optB88-vdW": 0.2, "rev-vdW-DF2": 0.36, "ωB97M-V": 0.25}, "agreement": "The slab's 5 methods with dispersion agree on the sign, and span 0.28 eV, or 112% of r²SCAN+rVV10's value."}, {"quantity": "reaction energy with all the products on the surface, from the reactants apart", "eV": {"r²SCAN+rVV10": -1.3, "HSE06-D3(BJ)": -1.39, "optB88-vdW": -1.41, "rev-vdW-DF2": -1.19, "ωB97M-V": -1.34}, "agreement": "The slab's 5 methods with dispersion agree on the sign, and span 0.22 eV, or 17% of r²SCAN+rVV10's value."}, {"quantity": "reaction energy with the by-product in the gas, from the reactants apart", "eV": {"r²SCAN+rVV10": -1.19, "HSE06-D3(BJ)": -1.27, "optB88-vdW": -1.29, "rev-vdW-DF2": -1.1, "ωB97M-V": -1.21}, "agreement": "The slab's 5 methods with dispersion agree on the sign, and span 0.19 eV, or 16% of r²SCAN+rVV10's value."}, {"quantity": "desorption energy of the by-product, which includes the surface's relaxation afterwards, with no barrier searched for", "eV": {"r²SCAN+rVV10": 0.11, "HSE06-D3(BJ)": 0.13, "optB88-vdW": 0.12, "rev-vdW-DF2": 0.09, "ωB97M-V": 0.13}, "agreement": "The slab's 5 methods with dispersion agree on the sign, and span 0.04 eV, or 36% of r²SCAN+rVV10's value."}], "states": [{"state": "the path's start", "is": "a minimum", "energy_eV": -0.19, "lengths_Å": {"H104–H107": 2.1, "Si106–O103": 1.79, "O103–H104": 1.0, "Si106–H107": 1.64}, "bonded_neighbours_Å": {"O103": "H104 1.00, Si106 1.79, Hf55 2.23", "H104": "O103 1.00", "Si106": "H108 1.55, H107 1.64, O103 1.79, Si109 2.33, Si113 2.37", "H107": "Si106 1.64, Hf71 2.11"}, "loewdin_charges_e": {"O103": -0.71, "H104": 0.39, "Si106": 0.56, "H107": -0.25, "mean of all atoms": 0.03}, "gap_eV": {"r²SCAN+rVV10": 3.91, "HSE06-D3(BJ)": 4.74}, "dipole_e_Å": 0.01, "other_bonds_since_the_reactants": "Hf71–H107 formed"}, {"state": "the saddle", "is": "a saddle", "energy_eV": 0.25, "lengths_Å": {"H104–H107": 1.36, "Si106–O103": 1.71, "O103–H104": 1.04, "Si106–H107": 2.48}, "angles_deg": {"O103–H104–H107": 145, "Si106–H107–H104": 56, "H104–O103–Si106": 94, "H107–Si106–O103": 64}, "imaginary_wavenumber_per_cm": 84, "bonded_neighbours_Å": {"O103": "H104 1.04, Si106 1.71, Hf55 2.27", "H104": "O103 1.04", "Si106": "H108 1.50, O103 1.71, Si109 2.34, Si113 2.35", "H107": "Hf71 2.03"}, "loewdin_charges_e": {"O103": -0.71, "H104": 0.35, "Si106": 0.63, "H107": -0.35, "mean of all atoms": 0.03}, "gap_eV": {"r²SCAN+rVV10": 4.26, "HSE06-D3(BJ)": 5.22}, "dipole_e_Å": 0.41, "other_bonds_since_the_reactants": "Hf71–H107 formed"}, {"state": "the path's end", "is": "a minimum", "energy_eV": -1.3, "lengths_Å": {"H104–H107": 0.75, "Si106–O103": 1.63, "O103–H104": 5.05, "Si106–H107": 5.4}, "bonded_neighbours_Å": {"O103": "Si106 1.63, Hf55 2.04", "H104": "H107 0.75", "Si106": "H108 1.51, O103 1.63, Si109 2.34, Si113 2.35", "H107": "H104 0.75"}, "loewdin_charges_e": {"O103": -0.79, "H104": 0.03, "Si106": 0.69, "H107": 0.03, "mean of all atoms": 0.04}, "gap_eV": {"r²SCAN+rVV10": 4.3, "HSE06-D3(BJ)": 5.39}, "dipole_e_Å": 0.26}, {"state": "the surface after the step", "is": "a minimum", "lengths_Å": {"Si106–O103": 1.63}, "bonded_neighbours_Å": {"O103": "Si106 1.63, Hf55 2.04", "Si106": "H108 1.51, O103 1.63, Si109 2.34, Si113 2.35"}, "loewdin_charges_e": {"O103": -0.79, "Si106": 0.69, "mean of all atoms": 0.04}, "gap_eV": {"r²SCAN+rVV10": 4.3, "HSE06-D3(BJ)": 5.38}, "band_edges_from_the_vacuum_eV": {"r²SCAN+rVV10": {"highest_filled": -6.0, "lowest_empty": -1.71}, "HSE06-D3(BJ)": {"highest_filled": -6.7, "lowest_empty": -1.32}}, "dipole_e_Å": 0.24}, {"state": "the leaving gas", "is": "a molecule of H₂", "lengths_Å": {"H104–H107": 0.74}, "bonded_neighbours_Å": {"H104": "H107 0.74", "H107": "H104 0.74"}, "loewdin_charges_e": {"H104": 0.04, "H107": 0.04, "mean of all atoms": 0.04}, "homo_lumo_gap_eV": {"r²SCAN+rVV10": 10.91, "HSE06-D3(BJ)": 11.49}}], "vibrations_at_its_top": {"method": "r²SCAN+rVV10, harmonic, with imaginary wavenumbers written as negative", "moving_atoms": "H10O2Si3", "zero_point_energy_less_the_reactants_eV": -0.01, "wavenumbers_per_cm": [2461, 2380, 2222, 2215, 2212, 2206, 2194, 2167, 2122, 1416, 1302, 1109, 1037, 968, 945, 940, 931, 919, 890, 866, 850, 785, 740, 637, 631, 596, 556, 522, 511, 475, 468, 424, 379, 327, 250, 212, 165, 136, 118, 110, 92, 89, 53, 36, -49]}, "positions_Å": {"the saddle": "Hf55 4.21 4.57 16.69; Hf71 7.36 6.78 15.47; O103 5.57 5.37 18.32; H104 6.21 6.00 17.78; Si106 6.84 4.67 19.22; H107 7.51 6.25 17.43; H108 6.08 3.74 20.12; Si109 7.92 6.36 20.43; H110 7.15 7.63 20.32; H111 8.03 6.00 21.87; H112 9.29 6.56 19.89; Si113 8.51 3.41 18.16; H114 8.04 2.43 17.15; H115 9.14 2.63 19.27; H116 9.57 4.26 17.57", "the surface after the step": "Hf55 4.17 4.64 16.80; O103 4.96 5.42 18.52; Si106 6.16 5.04 19.54; H108 5.79 3.83 20.36; Si109 6.60 6.81 21.02; H110 5.39 7.16 21.80; H111 7.68 6.44 21.96; H112 7.02 8.01 20.25; Si113 8.16 4.43 18.46; H114 8.62 5.53 17.56; H115 8.06 3.19 17.65; H116 9.23 4.24 19.47"}}, {"sort": "scission of its Si–SiH₃ bond", "equation": "Si₃H₈ → SiH₂(SiH₃)* + SiH₃*", "reacting_bonds": {"where_the_path's_search_began": "with the molecule's Si brought to an OH bonded to two Hf, and its Si to a Hf atom bonded to six O, across the bond between those", "bonds_to_form": ["Si106–O77", "Si113–Hf73"], "bonds_to_break": ["Si106–Si113"], "bonds_free_to_break_or_stay": ["O77–Hf73"]}, "outcome": "One saddle was found on the path. At the path's start a proton had already moved. Driven back in DFT, that crossed a saddle at about -0.17 eV in r²SCAN+rVV10, which isn't clearly above the rest of the path. Another proposed path has a saddle 0.21 eV lower in r²SCAN+rVV10, but was passed over, as its product was poorer or its other stages higher or not found.", "doubts": ["Some of these results are doubtful; see the notes after them."], "values": [{"quantity": "barrier, from the bound molecule to the highest saddle", "eV": {"r²SCAN+rVV10": 1.05, "HSE06-D3(BJ)": 1.04, "optB88-vdW": 1.22, "rev-vdW-DF2": 1.09, "ωB97M-V": 1.23}, "agreement": "The slab's 5 methods with dispersion span 0.19 eV, or 18% of r²SCAN+rVV10's value."}, {"quantity": "energy of the highest saddle, from the reactants apart", "eV": {"r²SCAN+rVV10": 0.28, "HSE06-D3(BJ)": 0.0, "optB88-vdW": 0.34, "rev-vdW-DF2": 0.45, "ωB97M-V": 0.35}, "agreement": "The slab's 5 methods with dispersion span 0.45 eV, or 161% of r²SCAN+rVV10's value."}, {"quantity": "reaction energy with all the products on the surface, from the reactants apart", "eV": {"r²SCAN+rVV10": -0.52, "HSE06-D3(BJ)": -0.8, "optB88-vdW": -0.52, "rev-vdW-DF2": -0.34, "ωB97M-V": -0.6}, "agreement": "The slab's 5 methods with dispersion agree on the sign, and span 0.46 eV, or 88% of r²SCAN+rVV10's value."}], "notes": ["Where two minima follow each other on the path, the saddle between them wasn't located. They can differ in conformation or in bonding."], "states": [{"state": "the saddle", "is": "a saddle", "energy_eV": 0.28, "lengths_Å": {"Si106–O77": 1.74, "Si113–Hf73": 3.2, "Si106–Si113": 2.54, "O77–Hf73": 2.1}, "angles_deg": {"Si113–Si106–O77": 100, "Hf73–O77–Si106": 114, "Si106–Si113–Hf73": 68, "O77–Hf73–Si113": 75}, "imaginary_wavenumber_per_cm": 73, "bonded_neighbours_Å": {"Hf73": "O59 1.99, O63 2.05, O76 2.08, O77 2.10, O66 2.21, O67 2.37, Si113 3.20", "O77": "Si106 1.74, Hf73 2.10, Hf74 2.18", "Si106": "H108 1.50, H107 1.54, O77 1.74, Si109 2.38, Si113 2.54", "Si113": "H115 1.49, H116 1.50, H114 1.52, Si106 2.54, Hf73 3.20"}, "loewdin_charges_e": {"Hf73": 1.5, "O77": -0.77, "Si106": 0.59, "Si113": 0.17, "mean of all atoms": 0.03}, "gap_eV": {"r²SCAN+rVV10": 3.22, "HSE06-D3(BJ)": 3.94}, "dipole_e_Å": 0.04, "other_bonds_since_the_reactants": "O100–H105 formed, and O77–H105 parted"}, {"state": "the path's end", "is": "a minimum", "energy_eV": -0.52, "lengths_Å": {"Si106–O77": 1.64, "Si113–Hf73": 2.92, "Si106–Si113": 3.46, "O77–Hf73": 2.18}, "bonded_neighbours_Å": {"Hf73": "O63 2.05, O59 2.05, O76 2.06, O77 2.18, O66 2.21, O67 2.44, Si113 2.92", "O77": "Si106 1.64, Hf73 2.18, Hf74 2.25", "Si106": "H108 1.49, H107 1.50, O77 1.64, Si109 2.35", "Si113": "H115 1.51, H114 1.52, H116 1.53, Hf73 2.92"}, "loewdin_charges_e": {"Hf73": 1.45, "O77": -0.78, "Si106": 0.79, "Si113": -0.03, "mean of all atoms": 0.03}, "gap_eV": {"r²SCAN+rVV10": 3.26, "HSE06-D3(BJ)": 4.01}, "dipole_e_Å": 0.35, "other_bonds_since_the_reactants": "O100–H105 formed, and O77–H105 parted"}], "notes_on_the_results": {"doubts": ["Intermediate 1 lies 0.58 eV above the path's start. No path up to it was converged, so a higher saddle may lie there.", "By the path's start, O77–H105 parted too. The energies include that.", "Another proposed path, which might be lower, came to nothing in DFT. The path has a hump, at which no saddle was found."]}}, {"sort": "exchange of its SiH₃ with the face's O–H", "equation": "O–H* + Si₃H₈ → O–SiH₂(SiH₃)* + SiH₄", "reacting_bonds": {"where_the_path's_search_began": "at an OH bonded to one Hf, with the proton of a neighbour, an OH bonded to one Hf", "bonds_to_form": ["H104–Si113", "Si106–O100"], "bonds_to_break": ["O103–H104", "Si106–Si113"], "pairs_that_the_search_drew_together": ["H101–O103"], "bonds_free_to_break_or_stay": ["O100–H101"]}, "outcome": "Three saddles were found on the path.", "values": [{"quantity": "barrier, from the bound molecule to the highest saddle", "eV": {"r²SCAN+rVV10": 1.08, "HSE06-D3(BJ)": 1.07, "optB88-vdW": 1.25, "rev-vdW-DF2": 1.14, "ωB97M-V": 1.2}, "agreement": "The slab's 5 methods with dispersion span 0.18 eV, or 17% of r²SCAN+rVV10's value."}, {"quantity": "energy of the highest saddle, from the reactants apart", "eV": {"r²SCAN+rVV10": 0.3, "HSE06-D3(BJ)": 0.04, "optB88-vdW": 0.37, "rev-vdW-DF2": 0.49, "ωB97M-V": 0.32}, "agreement": "The slab's 5 methods with dispersion agree on the sign, and span 0.45 eV, or 150% of r²SCAN+rVV10's value."}, {"quantity": "reaction energy with all the products on the surface, from the reactants apart", "eV": {"r²SCAN+rVV10": -1.53, "HSE06-D3(BJ)": -1.72, "optB88-vdW": -1.65, "rev-vdW-DF2": -1.35, "ωB97M-V": -1.72}, "agreement": "The slab's 5 methods with dispersion agree on the sign, and span 0.37 eV, or 24% of r²SCAN+rVV10's value."}, {"quantity": "reaction energy with the by-product in the gas, from the reactants apart", "eV": {"r²SCAN+rVV10": -1.08, "HSE06-D3(BJ)": -1.14, "optB88-vdW": -1.12, "rev-vdW-DF2": -0.96, "ωB97M-V": -1.18}, "agreement": "The slab's 5 methods with dispersion agree on the sign, and span 0.22 eV, or 20% of r²SCAN+rVV10's value."}, {"quantity": "desorption energy of the by-product, which includes the surface's relaxation afterwards, with no barrier searched for", "eV": {"r²SCAN+rVV10": 0.46, "HSE06-D3(BJ)": 0.59, "optB88-vdW": 0.52, "rev-vdW-DF2": 0.39, "ωB97M-V": 0.53}, "agreement": "The slab's 5 methods with dispersion agree on the sign, and span 0.20 eV, or 43% of r²SCAN+rVV10's value."}], "notes": ["Where two minima follow each other on the path, the saddle between them wasn't located. They can differ in conformation or in bonding."], "states": [{"state": "saddle 1", "is": "a saddle", "energy_eV": 0.3, "lengths_Å": {"H104–Si113": 3.23, "Si106–O100": 1.71, "O103–H104": 0.96, "Si106–Si113": 2.69, "H101–O103": 1.04, "O100–H101": 1.52}, "angles_deg": {"O103–H104–Si113": 111, "Si106–Si113–H104": 64, "Si113–Si106–O100": 91, "H101–O100–Si106": 102}, "imaginary_wavenumber_per_cm": 73, "bonded_neighbours_Å": {"O100": "Si106 1.71, Hf71 2.03", "H101": "O103 1.04", "O103": "H104 0.96, H101 1.04, Hf55 2.23", "H104": "O103 0.96", "Si106": "H108 1.50, H107 1.53, O100 1.71, Si109 2.38, Si113 2.69", "Si113": "H115 1.50, H116 1.52, H114 1.53, Si106 2.69"}, "loewdin_charges_e": {"O100": -0.78, "H101": 0.39, "O103": -0.65, "H104": 0.43, "Si106": 0.65, "Si113": 0.05, "mean of all atoms": 0.03}, "gap_eV": {"r²SCAN+rVV10": 2.61, "HSE06-D3(BJ)": 3.32}, "dipole_e_Å": -0.09}, {"state": "the path's end", "is": "a minimum", "energy_eV": -1.53, "lengths_Å": {"H104–Si113": 1.48, "Si106–O100": 1.63, "O103–H104": 3.39, "Si106–Si113": 5.37, "H101–O103": 0.97, "O100–H101": 2.13}, "bonded_neighbours_Å": {"O100": "Si106 1.63, Hf71 2.03", "H101": "O103 0.97", "O103": "H101 0.97, Hf55 1.97", "H104": "Si113 1.48", "Si106": "H108 1.49, H107 1.50, O100 1.63, Si109 2.35", "Si113": "H104 1.48, H115 1.48, H116 1.48, H114 1.49"}, "loewdin_charges_e": {"O100": -0.79, "H101": 0.4, "O103": -0.74, "H104": -0.08, "Si106": 0.81, "Si113": 0.58, "mean of all atoms": 0.03}, "gap_eV": {"r²SCAN+rVV10": 4.31, "HSE06-D3(BJ)": 5.4}, "dipole_e_Å": 0.23}, {"state": "the surface after the step", "is": "a minimum", "lengths_Å": {"Si106–O100": 1.63, "H101–O103": 0.97, "O100–H101": 2.09}, "bonded_neighbours_Å": {"O100": "Si106 1.63, Hf71 2.03", "H101": "O103 0.97", "O103": "H101 0.97, Hf55 1.97", "Si106": "H108 1.49, H107 1.50, O100 1.63, Si109 2.35"}, "loewdin_charges_e": {"O100": -0.79, "H101": 0.4, "O103": -0.74, "Si106": 0.81, "mean of all atoms": 0.04}, "gap_eV": {"r²SCAN+rVV10": 4.31, "HSE06-D3(BJ)": 5.39}, "band_edges_from_the_vacuum_eV": {"r²SCAN+rVV10": {"highest_filled": -6.12, "lowest_empty": -1.8}, "HSE06-D3(BJ)": {"highest_filled": -6.82, "lowest_empty": -1.43}}, "dipole_e_Å": 0.2}]}, {"sort": "scission of its Si–H bond", "equation": "Si₃H₈ → SiH(SiH₃)₂* + H*", "reacting_bonds": {"where_the_path's_search_began": "with the molecule's Si brought to an OH bonded to one Hf, and its H to a Hf atom bonded to six O, across the bond between those", "bonds_to_form": ["Si106–O100", "H107–Hf71"], "bonds_to_break": ["Si106–H107"], "bonds_free_to_break_or_stay": ["O100–Hf71"]}, "outcome": "One saddle was found on the path.", "values": [{"quantity": "barrier, from the bound molecule to the highest saddle", "eV": {"r²SCAN+rVV10": 1.08, "HSE06-D3(BJ)": 1.15, "optB88-vdW": 1.2, "rev-vdW-DF2": 1.09, "ωB97M-V": 1.22}, "agreement": "The slab's 5 methods with dispersion span 0.14 eV, or 13% of r²SCAN+rVV10's value."}, {"quantity": "energy of the highest saddle, from the reactants apart", "eV": {"r²SCAN+rVV10": 0.31, "HSE06-D3(BJ)": 0.11, "optB88-vdW": 0.32, "rev-vdW-DF2": 0.44, "ωB97M-V": 0.33}, "agreement": "The slab's 5 methods with dispersion agree on the sign, and span 0.33 eV, or 106% of r²SCAN+rVV10's value."}, {"quantity": "reaction energy with all the products on the surface, from the reactants apart", "eV": {"r²SCAN+rVV10": 0.25, "HSE06-D3(BJ)": 0.05, "optB88-vdW": 0.26, "rev-vdW-DF2": 0.4, "ωB97M-V": 0.29}, "agreement": "The slab's 5 methods with dispersion agree on the sign, and span 0.35 eV, or 140% of r²SCAN+rVV10's value."}], "states": [{"state": "the saddle", "is": "a saddle", "energy_eV": 0.31, "lengths_Å": {"Si106–O100": 1.73, "H107–Hf71": 1.97, "Si106–H107": 2.2, "O100–Hf71": 2.3}, "angles_deg": {"H107–Si106–O100": 72, "Hf71–O100–Si106": 104, "Si106–H107–Hf71": 100, "O100–Hf71–H107": 66}, "imaginary_wavenumber_per_cm": 100, "bonded_neighbours_Å": {"Hf71": "H107 1.97, O80 2.05, O70 2.10, O56 2.14, O61 2.18, O67 2.19, O100 2.30", "O100": "H101 1.01, Si106 1.73, Hf71 2.30", "Si106": "H108 1.49, O100 1.73, Si109 2.33, Si113 2.36", "H107": "Hf71 1.97"}, "loewdin_charges_e": {"Hf71": 1.48, "O100": -0.71, "Si106": 0.6, "H107": -0.31, "mean of all atoms": 0.03}, "gap_eV": {"r²SCAN+rVV10": 3.7, "HSE06-D3(BJ)": 4.49}, "dipole_e_Å": 0.18}, {"state": "the path's end", "is": "a minimum", "energy_eV": 0.25, "lengths_Å": {"Si106–O100": 1.72, "H107–Hf71": 1.97, "Si106–H107": 2.64, "O100–Hf71": 2.26}, "bonded_neighbours_Å": {"Hf71": "H107 1.97, O80 2.05, O70 2.09, O56 2.12, O61 2.17, O67 2.21, O100 2.26", "O100": "H101 1.03, Si106 1.72, Hf71 2.26", "Si106": "H108 1.49, O100 1.72, Si109 2.34, Si113 2.35", "H107": "Hf71 1.97"}, "loewdin_charges_e": {"Hf71": 1.47, "O100": -0.7, "Si106": 0.58, "H107": -0.31, "mean of all atoms": 0.03}, "gap_eV": {"r²SCAN+rVV10": 3.49, "HSE06-D3(BJ)": 4.29}, "dipole_e_Å": 0.15}]}], "rates": {"about": "Rates are by transition-state theory, from each named method's energies on r²SCAN+rVV10's structures, with a value for each temperature. The spread is the range of the methods' logarithms. rev-vdW-DF2 and optB88-vdW are close kin, so their agreement shows little. Gases are ideal, with their translation, rigid rotation, symmetry number and spin. Calculated vibrations are r²SCAN+rVV10's harmonic ones, of the whole molecule and of the surface's light atoms that it engages. A small imaginary one counts as real, and any under 50 cm⁻¹ is raised to that. Estimated vibrations come from a rule of ours, which turns a gas's rigid motions into soft vibrations and is fitted to calculated ones, so their prefactors are only typical ones. On 919 calculated states, most of them outside that fit, it misses the free energy's thermal part by 12% on average (about 13-fold in a rate at 280 °C), and by far more with bulky ligands, so it's shifted to match a like calculated state where there is one. Every site is taken to cover 0.2 nm², to match the calculated one, to ignore its neighbours and to trap each molecule that strikes it while it's empty. Desorption follows from that by detailed balance. “At once” marks a constant over kT/h, about 10¹³ s⁻¹, where this theory fails and no spread is given. A reaction's rate is how fast an unreacted site is converted for good, if that were its only reaction. A product can fall back until its by-product leaves, or until a further step uses it up, which is assumed to take a second. Only the time that a site spends unreacted is counted, so a rate can exceed that step's. The rate includes the wait for a molecule, so it can't exceed the collisions, and methods that all reach that limit may still differ on the barrier. Tunnelling, other conformers and a weakly bound molecule's free gliding are left out, so the spread isn't the whole error. These are single steps on an ideal face, and not rates of growth.", "celsius": [150, 250, 350, 450], "gas_pressure_Pa": 10, "log10_collisions_with_a_site_per_second": [4.4, 4.4, 4.3, 4.3], "the_whole_molecule": {"vibrations": "calculated", "entropy_of_adsorption_J_per_mol_K_at_250_C_and_1_bar": -170, "desorption": {"log10_prefactor_per_second_at_250_C": 17.0, "arrhenius_activation_energy_eV_at_250_C": {"r²SCAN+rVV10": 0.66, "rev-vdW-DF2": 0.53, "optB88-vdW": 0.77, "HSE06-D3(BJ)": 0.93, "ωB97M-V": 0.77}, "log10_rate_constant_per_second": {"r²SCAN+rVV10": [9.1, 10.7, 11.7, 12.4], "rev-vdW-DF2": [10.6, 11.9, 12.7, "at once"], "optB88-vdW": [7.8, 9.6, 10.8, 11.6], "HSE06-D3(BJ)": [6.0, 8.1, 9.5, 10.5], "ωB97M-V": [7.8, 9.6, 10.8, 11.6], "spread": [4.6, 3.8, 3.2, null]}}, "log10_share_of_sites_taken_if_it_did_not_react": {"r²SCAN+rVV10": [-4.7, -6.3, -7.3, -8.1], "rev-vdW-DF2": [-6.2, -7.5, -8.3, -8.9], "optB88-vdW": [-3.4, -5.2, -6.4, -7.3], "HSE06-D3(BJ)": [-1.6, -3.7, -5.2, -6.2], "ωB97M-V": [-3.4, -5.2, -6.4, -7.3], "spread": [4.6, 3.8, 3.1, 2.7]}}, "reactions": [{"equation": "O–H* + Si₃H₈ → O–SiH(SiH₃)₂* + H₂", "vibrations": "calculated", "over_its_transition_state_from_the_bound_molecule": {"log10_prefactor_per_second_at_250_C": 11.0, "arrhenius_activation_energy_eV_at_250_C": {"r²SCAN+rVV10": 0.93, "rev-vdW-DF2": 0.91, "optB88-vdW": 0.99, "HSE06-D3(BJ)": 1.02, "ωB97M-V": 1.04}, "log10_rate_constant_per_second": {"r²SCAN+rVV10": [0.0, 2.1, 3.5, 4.5], "rev-vdW-DF2": [0.1, 2.2, 3.6, 4.7], "optB88-vdW": [-0.8, 1.5, 3.0, 4.1], "HSE06-D3(BJ)": [-1.2, 1.2, 2.7, 3.9], "ωB97M-V": [-1.4, 1.0, 2.6, 3.8], "spread": [1.5, 1.2, 1.0, 0.9]}}, "log10_reverse_rate_constant_per_second": {"r²SCAN+rVV10": [-8.6, -5.1, -2.8, -1.1], "rev-vdW-DF2": [-8.6, -5.1, -2.8, -1.1], "optB88-vdW": [-9.3, -5.7, -3.2, -1.5], "HSE06-D3(BJ)": [-7.7, -4.4, -2.1, -0.5], "ωB97M-V": [-9.1, -5.5, -3.1, -1.3], "spread": [1.6, 1.3, 1.1, 1.0]}, "desorption_of_its_by_product": {"log10_rate_constant_per_second": {"r²SCAN+rVV10": ["at once", "at once", "at once", 13.1], "rev-vdW-DF2": ["at once", "at once", "at once", "at once"], "optB88-vdW": [12.9, 13.0, 13.0, 13.0], "HSE06-D3(BJ)": [12.9, 13.0, 13.0, 13.0], "ωB97M-V": [12.9, 12.9, 13.0, 13.0]}}, "log10_chance_that_a_colliding_molecule_reacts_before_it_leaves": {"r²SCAN+rVV10": [-9.2, -8.6, -8.2, -7.8], "rev-vdW-DF2": [-10.5, -9.6, -9.0, -8.6], "optB88-vdW": [-8.6, -8.1, -7.8, -7.5], "HSE06-D3(BJ)": [-7.2, -6.9, -6.8, -6.6], "ωB97M-V": [-9.2, -8.6, -8.2, -7.8], "spread": [3.3, 2.7, 2.2, 2.0]}, "log10_rate_per_site_per_second_if_it_were_the_only_reaction": {"r²SCAN+rVV10": [-4.7, -4.2, -3.8, -3.5], "rev-vdW-DF2": [-6.1, -5.3, -4.7, -4.3], "optB88-vdW": [-4.2, -3.7, -3.4, -3.2], "HSE06-D3(BJ)": [-2.7, -2.6, -2.4, -2.3], "ωB97M-V": [-4.8, -4.2, -3.8, -3.5], "spread": [3.4, 2.7, 2.3, 2.0]}}, {"equation": "Si₃H₈ → SiH₂(SiH₃)* + SiH₃*", "note": "By r²SCAN+rVV10 at 150 °C its product mostly falls back, so its rate rests on the assumed further step, and would be higher if that is quicker.", "vibrations": "calculated and estimated", "over_its_transition_state_from_the_bound_molecule": {"log10_prefactor_per_second_at_250_C": 11.0, "log10_rate_constant_per_second": {"r²SCAN+rVV10": [-1.1, 1.2, 2.8, 3.9], "rev-vdW-DF2": [-1.6, 0.9, 2.5, 3.7], "optB88-vdW": [-3.1, -0.4, 1.4, 2.7], "HSE06-D3(BJ)": [-0.9, 1.4, 2.9, 4.0], "ωB97M-V": [-3.2, -0.5, 1.4, 2.7], "spread": [2.3, 1.9, 1.5, 1.3]}}, "log10_rate_per_site_per_second_if_it_were_the_only_reaction": {"r²SCAN+rVV10": [-8.8, -10.0, -10.8, -11.3], "rev-vdW-DF2": [-10.9, -11.7, -12.2, -12.6], "optB88-vdW": [-8.8, -10.0, -10.8, -11.4], "HSE06-D3(BJ)": [-5.5, -7.3, -8.6, -9.4], "ωB97M-V": [-7.9, -9.3, -10.2, -10.8], "spread": [5.4, 4.4, 3.6, 3.2]}}, {"equation": "O–H* + Si₃H₈ → O–SiH₂(SiH₃)* + SiH₄", "vibrations": "calculated and estimated", "over_its_transition_state_from_the_bound_molecule": {"log10_prefactor_per_second_at_250_C": 10.7, "log10_rate_constant_per_second": {"r²SCAN+rVV10": [-1.4, 1.0, 2.5, 3.6], "rev-vdW-DF2": [-2.1, 0.3, 2.0, 3.2], "optB88-vdW": [-3.5, -0.7, 1.1, 2.4], "HSE06-D3(BJ)": [-1.4, 1.0, 2.5, 3.6], "ωB97M-V": [-2.9, -0.3, 1.5, 2.7], "spread": [2.1, 1.7, 1.4, 1.2]}}, "log10_rate_per_site_per_second_if_it_were_the_only_reaction": {"r²SCAN+rVV10": [-6.1, -5.3, -4.8, -4.4], "rev-vdW-DF2": [-8.3, -7.2, -6.4, -5.8], "optB88-vdW": [-6.9, -6.0, -5.4, -4.9], "HSE06-D3(BJ)": [-2.9, -2.8, -2.7, -2.6], "ωB97M-V": [-6.3, -5.5, -4.9, -4.5], "spread": [5.4, 4.4, 3.7, 3.2]}}, {"equation": "Si₃H₈ → SiH(SiH₃)₂* + H*", "note": "By r²SCAN+rVV10 at 150 °C its product mostly falls back, so its rate rests on the assumed further step, and would be higher if that is quicker.", "vibrations": "calculated and estimated", "over_its_transition_state_from_the_bound_molecule": {"log10_prefactor_per_second_at_250_C": 11.0, "log10_rate_constant_per_second": {"r²SCAN+rVV10": [-0.8, 1.5, 3.0, 4.1], "rev-vdW-DF2": [-0.8, 1.4, 3.0, 4.1], "optB88-vdW": [-2.2, 0.4, 2.1, 3.3], "HSE06-D3(BJ)": [-1.5, 0.9, 2.5, 3.7], "ωB97M-V": [-2.4, 0.2, 1.9, 3.2], "spread": [1.6, 1.3, 1.1, 0.9]}}, "log10_rate_per_site_per_second_if_it_were_the_only_reaction": {"r²SCAN+rVV10": [-17.4, -16.9, -16.6, -16.4], "rev-vdW-DF2": [-19.2, -18.4, -17.8, -17.4], "optB88-vdW": [-17.6, -17.1, -16.7, -16.5], "HSE06-D3(BJ)": [-15.0, -15.0, -15.0, -15.0], "ωB97M-V": [-17.9, -17.4, -17.0, -16.7], "spread": [4.2, 3.4, 2.8, 2.4]}}]}, "run_times": ["placing of the adsorbate's starts, by geometry alone: 2 s on 4 vCPUs (AMD EPYC).", "relaxations with a learned potential, and not DFT, 2 runs (116 atoms): 2 to 45 s each on one shared H100.", "anneals by molecular dynamics, and relaxations with a learned potential, and not DFT, 5 runs (111 to 116 atoms): 44 to 67 s each on one shared H100.", "search for poses with the learned potential PET-MAD-S 1.6.0 and D3 (116 atoms): 1,820 s on 16 vCPUs (AMD EPYC).", "r²SCAN+rVV10 relaxation, with the learned potential PET-MAD choosing the steps, 17 runs (105 to 116 atoms): 51 to 375 s each on 16 vCPUs (AMD EPYC, Intel Xeon).", "r²SCAN+rVV10 single point, with a search for lower electronic states, 30 runs (105 to 116 atoms): 91 to 573 s each on 16 vCPUs (AMD EPYC, Intel Xeon).", "r²SCAN+rVV10 relaxation of a molecule in the DFT code, with the learned potential PET-MAD choosing the steps, 3 runs (2 to 11 atoms): 25 to 42 s each on 8 vCPUs (Intel Xeon).", "r²SCAN+rVV10 single point of a molecule in the DFT code, with a search for lower electronic states, 3 runs (2 to 11 atoms): 37 to 65 s each on 8 vCPUs (Intel Xeon).", "search for the step's paths with the learned potential PET-MAD and D3(BJ), 4 runs (116 atoms): 4,180 to 10,442 s each on 16 vCPUs (AMD EPYC, Intel Xeon).", "first guesses at the step's saddles with the learned potential PET-MAD and D3(BJ), 4 runs (116 atoms): 273 to 587 s each on 16 vCPUs (AMD EPYC, Intel Xeon).", "searches for saddles and their ends with a learned potential, and not DFT, 12 runs (116 atoms): 28 to 818 s each on one shared H100.", "turning groups about their bonds, with no energies, 4 runs: 2 to 3 s each on 4 vCPUs (AMD EPYC).", "checks of the proposed structures with the learned potential PET-MAD and D3(BJ), 4 runs (116 atoms): 137 to 1,503 s each on 8 vCPUs (Intel Xeon).", "r²SCAN+rVV10 search for saddles and their ends in the DFT code, with the learned potential PET-MAD choosing the steps, 4 runs (116 atoms): 2,179 to 5,594 s each on 32 vCPUs (AMD EPYC, Intel Xeon).", "rev-vdW-DF2 single point of a molecule in the DFT code, with a search for lower electronic states, 3 runs (2 to 11 atoms): 16 to 39 s each on 8 vCPUs (AMD EPYC, Intel Xeon).", "optB88-vdW single point of a molecule in the DFT code, with a search for lower electronic states, 3 runs (2 to 11 atoms): 8 to 35 s each on 8 vCPUs (AMD EPYC, Intel Xeon).", "HSE06-D3(BJ) single point of a molecule in the DFT code, with a search for lower electronic states, 3 runs (2 to 11 atoms): 17 to 42 s each on 8 vCPUs (AMD EPYC, Intel Xeon).", "ωB97M-V single point of a molecule in the DFT code, with a search for lower electronic states, 3 runs (2 to 11 atoms): 25 to 195 s each on 8 vCPUs (AMD EPYC, Intel Xeon).", "rev-vdW-DF2 single point, with a search for lower electronic states, 2 runs (105 to 116 atoms): 53 to 230 s each on 16 vCPUs (AMD EPYC, Intel Xeon).", "optB88-vdW single point, with a search for lower electronic states, 2 runs (105 to 116 atoms): 46 to 338 s each on 16 vCPUs (AMD EPYC, Intel Xeon).", "HSE06-D3(BJ) single point, with a search for lower electronic states (105 atoms): 24 s on one H200.", "ωB97M-V single point, with a search for lower electronic states (105 atoms): 50 s on one H200.", "rev-vdW-DF2 single points on 3 structures in the DFT code, with a search for lower electronic states, 2 runs (116 atoms): 175 to 216 s each on 16 vCPUs (AMD EPYC).", "optB88-vdW single points on 3 structures in the DFT code, with a search for lower electronic states, 2 runs (116 atoms): 286 to 562 s each on 16 vCPUs (AMD EPYC, Intel Xeon).", "HSE06-D3(BJ) single points on 3 structures in the DFT code, with a search for lower electronic states, 2 runs (116 atoms): 1,223 to 1,882 s each on 16 vCPUs (AMD EPYC).", "ωB97M-V single points on 3 structures in the DFT code, with a search for lower electronic states, 2 runs (116 atoms): 5,841 to 6,034 s each on 16 vCPUs (AMD EPYC).", "rev-vdW-DF2 single points on 6 structures in the DFT code, with a search for lower electronic states (116 atoms): 1,039 s on 16 vCPUs (Intel Xeon).", "optB88-vdW single points on 6 structures in the DFT code, with a search for lower electronic states (116 atoms): 404 s on 16 vCPUs (AMD EPYC).", "HSE06-D3(BJ) single points on 6 structures in the DFT code, with a search for lower electronic states (116 atoms): 7,851 s on 16 vCPUs (Intel Xeon).", "ωB97M-V single points on 6 structures in the DFT code, with a search for lower electronic states (116 atoms): 29,653 s on 16 vCPUs (Intel Xeon).", "rev-vdW-DF2 single points on 4 structures in the DFT code, with a search for lower electronic states (116 atoms): 649 s on 16 vCPUs (Intel Xeon).", "optB88-vdW single points on 4 structures in the DFT code, with a search for lower electronic states (116 atoms): 949 s on 16 vCPUs (Intel Xeon).", "HSE06-D3(BJ) single points on 4 structures in the DFT code, with a search for lower electronic states (116 atoms): 6,519 s on 16 vCPUs (Intel Xeon).", "ωB97M-V single points on 4 structures in the DFT code, with a search for lower electronic states (116 atoms): 21,448 s on 16 vCPUs (Intel Xeon).", "r²SCAN+rVV10 force constants by finite differences in the DFT code, 10 runs (105 to 116 atoms): 168 to 4,343 s each on 16 vCPUs (AMD EPYC, Intel Xeon).", "r²SCAN+rVV10 force constants by finite differences in the DFT code, 2 runs (2 to 11 atoms): 39 to 374 s each on 8 vCPUs (AMD EPYC, Intel Xeon).", "HSE06-D3(BJ) single point, with a search for lower electronic states (116 atoms): 1,268 s on 16 vCPUs (Intel Xeon).", "ωB97M-V single point, with a search for lower electronic states (116 atoms): 5,276 s on 16 vCPUs (Intel Xeon).", "r²SCAN+rVV10 search for saddles and their ends in the DFT code, with the learned potential PET-MAD choosing the steps, 2 runs (116 atoms): 1,196 to 1,635 s each on 16 vCPUs (Intel Xeon)."]}